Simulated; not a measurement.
{"formula": "Tl3Cd2SnF9", "space_group": "P-3m1", "property": "Bader charges", "method": {"name": "r²SCAN, with Bader's analysis of the density", "program": "our DFT code", "known_error": "In our tests on over 100 crystals, our DFT code's and VASP's mean charges of an element differed by 0.01 e in the median, and by about 0.3 e at most, in perchlorates, where our DFT code's match a calculation with all the electrons."}, "notes": ["A Bader charge is not an oxidation state: in a salt it's usually smaller, and in an alloy it also counts how the atoms share the space.", "Our own script averages the atoms' charges, and gives any maximum of the density on a bond between two like atoms of a non-metal or metalloid to those atoms.", "The values leave out spin–orbit coupling.", "The remaining notes are on the crystal's structure and ground state.", "Without spin–orbit coupling, the gap in r²SCAN of a halide of Tl or Pb is typically about 10% too narrow.", "With spin–orbit coupling a gap in r²SCAN is usually too narrow, so it needn't be nearer the real one than the gap without."], "structure": {"cell": {"a": 6.276, "c": 8.029}, "sites": [["Tl", "1a", 0, 0, 0], ["Tl", "2d", "1/3", "2/3", 0.2825], ["Cd", "2d", "1/3", "2/3", 0.8343], ["Sn", "1b", 0, 0, 0.5], ["F", "3e", 0.5, 0, 0], ["F", "6i", 0.1627, 0.8373, 0.6904]], "relaxed_in": "r²SCAN", "starting_structure": "a calculated one from the Alexandria database"}, "values": {"mean_charges_e": {"Tl": 0.87, "Cd": 1.48, "Sn": 1.7, "F": -0.81}, "mean_basin_volumes_Å3": {"Tl": 30.0, "Cd": 13.8, "Sn": 18.6, "F": 15.3}}, "ground_state": {"method": "r²SCAN", "program": "our DFT code", "energy_above_hull_meV_per_atom": 62, "magnetic_order": "none"}, "run_times": {"this_property": ["Our DFT code, r²SCAN single point with Bader charges (15 atoms, 144 k-points): 21 s on 4 vCPUs (Intel Xeon)."]}}